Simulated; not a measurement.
{"formula": "C14H15IO4S", "space_group": "P-1", "property": "orbital make-up of the electronic states", "method": {"name": "r²SCAN+rVV10, with Löwdin's projections of the states", "program": "our DFT code", "known_error": "In our tests on 61 crystals, our DFT code and VASP agreed within 0.05 eV on a centre and 1 point on a share nine times in ten, but another choice of orbitals often changes a share by 10 to 60% of itself, and typically moves a centre by 0.1 eV, or by 0.3 for an early metal's d and 0.7 for a metal's p."}, "notes": ["Our DFT code projects the states on free atoms' orbitals, made orthogonal by Löwdin's method, and our own script averages over energy, so counts and shares are approximate.", "A shell's centre is the mean energy of the middle 80% of its filled states, over all its element's atoms, and its marks are the means around their 10% and 90% points. Its count includes its share of the bonds, so a formally empty shell has one too.", "What a shell has below the lowest energy that is counted, as in the 2s bands of N, O and F, is left out, so its count can be short.", "Energies are from the valence-band top, and states are counted down to −12 eV. A shell may have gaps between its marks, so its centre is a mean and needn't be a level. Weight in a distant band can pull a mark far out, and the centre too.", "The shares of the highest filled and the lowest empty state are means over any states that are degenerate with them. Those within 0.3 eV can differ, since a flatter band nearby can outweigh that state.", "The rest of the states lies in shells that aren't named, such as most elements' outer s, or in no orbital, as between the atoms.", "These states are calculated without spin–orbit coupling, which would split I 5p.", "The remaining notes are on the crystal's structure and ground state.", "In a crystal of molecules, the gap in r²SCAN+rVV10 was typically 35 to 45% narrower than by G₀W₀ in our tests."], "structure": {"cell": {"a": 7.955, "b": 9.955, "c": 10.5, "alpha": 70.96, "beta": 82.09, "gamma": 65.9}, "sites": [["C", "2i", 0.0174, 0.2463, 0.0147], ["C", "2i", 0.0294, 0.2085, 0.6044], ["C", "2i", 0.0236, 0.8835, 0.281], ["C", "2i", 0.0358, 0.7556, 0.5247], ["C", "2i", 0.1504, 0.9396, 0.2992], ["C", "2i", 0.1599, 0.8138, 0.5429], ["C", "2i", 0.2139, 0.9044, 0.4286], ["C", "2i", 0.2463, 0.0302, 0.2119], ["C", "2i", 0.3559, 0.0446, 0.2914], ["C", "2i", 0.3688, 0.444, 0.8828], ["C", "2i", 0.397, 0.2955, 0.2309], ["C", "2i", 0.4332, 0.5474, 0.3256], ["C", "2i", 0.473, 0.5165, 0.1908], ["C", "2i", 0.4865, 0.1218, 0.2596], ["H", "2i", 0.0141, 0.3246, 0.0684], ["H", "2i", 0.0127, 0.3152, 0.3892], ["H", "2i", 0.0039, 0.6931, 0.0927], ["H", "2i", 0.0301, 0.0887, 0.8178], ["H", "2i", 0.0832, 0.8057, 0.9451], ["H", "2i", 0.2109, 0.789, 0.6418], ["H", "2i", 0.2474, 0.4996, 0.8183], ["H", "2i", 0.3142, 0.5235, 0.3747], ["H", "2i", 0.3494, 0.5769, 0.1286], ["H", "2i", 0.3316, 0.48, 0.9737], ["H", "2i", 0.4043, 0.6683, 0.3111], ["H", "2i", 0.4087, 0.3194, 0.9113], ["H", "2i", 0.4169, 0.9259, 0.6574], ["H", "2i", 0.431, 0.9014, 0.8297], ["H", "2i", 0.4471, 0.5243, 0.6089], ["O", "2i", 0.2335, 0.3733, 0.2219], ["O", "2i", 0.2413, 0.9721, 0.9866], ["O", "2i", 0.3355, 0.9714, 0.424], ["O", "2i", 0.4713, 0.6492, 0.7872], ["S", "2i", 0.2461, 0.0969, 0.0349], ["I", "2i", 0.2117, 0.3041, 0.6264]], "relaxed_in": "r²SCAN+rVV10", "starting_structure": "a measured one from the Crystallography Open Database"}, "values": {"filled_shells": {"C 2p": {"electrons_per_atom": 2.8, "centre_eV": -5.06, "lower_mark_eV": -9.0, "upper_mark_eV": -1.5}, "H 1s": {"electrons_per_atom": 0.7, "centre_eV": -5.32, "lower_mark_eV": -9.5, "upper_mark_eV": -3.0}, "O 2p": {"electrons_per_atom": 4.5, "centre_eV": -4.16, "lower_mark_eV": -8.4, "upper_mark_eV": -1.1}, "S 3p": {"electrons_per_atom": 2.8, "centre_eV": -4.96, "lower_mark_eV": -8.7, "upper_mark_eV": -0.8}, "I 5p": {"electrons_per_atom": 5.0, "centre_eV": -1.58, "lower_mark_eV": -4.2, "upper_mark_eV": -0.3}}, "shares_within_0.3_eV_of_the_valence_band_top_percent": {"C 2p": 44, "O 2p": 25, "I 5p": 16, "S 3p": 9, "H 1s": 1, "the rest": 5}, "shares_within_0.3_eV_of_the_conduction_band_bottom_percent": {"C 2p": 86, "O 2p": 4, "H 1s": 2, "I 5p": 1, "S 3p": 1, "the rest": 6}, "shares_of_the_highest_filled_state_percent": {"C 2p": 47, "O 2p": 28, "S 3p": 10, "I 5p": 7, "H 1s": 1, "the rest": 6}, "shares_of_the_lowest_empty_state_percent": {"C 2p": 83, "O 2p": 4, "H 1s": 3, "S 3p": 2, "I 5p": 1, "the rest": 7}}, "ground_state": {"method": "r²SCAN+rVV10", "program": "our DFT code", "energy_above_hull_meV_per_atom": 216, "magnetic_order": "none"}, "notes_on_the_results": {"notes": ["The remaining notes are on the crystal's structure and ground state.", "Its volume ends 7% smaller than in the measured structure from which it began. The calculation leaves out thermal and zero-point expansion."]}, "run_times": {"this_property": ["Our DFT code, r²SCAN+rVV10 single point with density of states (70 atoms, 36 k-points, 336-point k-mesh for the density of states): 5.2 min on 16 vCPUs (Intel Xeon)."]}}